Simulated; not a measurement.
{"fragment": "Rh(CH3C(CH2)CH3)F5", "formula": "RhC4H8F5", "face": "RhAl(110)", "about": "Part of a network of reactions for the thermal atomic layer deposition of RhAl on itself. The slab was cut from the crystal at rev-vdW-DF2's lattice (a = 2.990 Å), and is 6.4 Å thick, with its lowest 50% of atoms held and Al and Rh outermost. In rev-vdW-DF2 it had the lowest surface energy of 8 endings of 5 low-index faces that aren't polar, each in its smallest cell, at chemical potentials midway between those of the film's equilibria with its two neighbouring solids. In rev-vdW-DF2's tests of this slab with Cl, CO and an adatom, a finer k-mesh than the energies' moved an energy of adsorption by up to 0.04 eV (2.3%), a wider cell (where the site was the same) by 0.009 eV (0.5%), and more held layers by 0.06 eV (3.7%), where the percentages are of those energies' mean size.", "method": "Plane-wave PAW DFT. rev-vdW-DF2 made the structures and vibrations, from starts that learned potentials proposed, and r²SCAN+rVV10, optB88-vdW and RPBE are single points on those structures. optB88-vdW is close kin to rev-vdW-DF2, so their agreement shows little, and RPBE has no dispersion, so it binds large fragments too weakly. A star marks what is adsorbed. Each fragment is alone in its cell on a clean face, where a film that grows is crowded and rough. Energies are electronic, with no zero-point energy unless they say so. The slab is Al56Rh56, with its lowest 56 atoms held, in a cell of 1.77 nm² by 27.5 Å, with a dipole correction. Its k-mesh is 2×2 shifted for structures and 2×2 shifted for energies, which are extrapolated from a Gaussian smearing of 0.2 eV. Each energy had a search for lower electronic states. rev-vdW-DF2's also tested for a magnet, and the other methods have spin only where it found one. Free molecules and solids were relaxed in rev-vdW-DF2 too, in cells and meshes of their own, and each method has one cutoff for them and the slab. Atoms count as bonded within 1.22 times the sum of their covalent radii plus 0.1 Å, and hollows of different stacking aren't told apart. Wavenumbers are with the slab held still, so by the reduced mass the stretch of a bond to one of its atoms is too low, by up to about half where that atom is much the lighter.", "search": "The learned potential PET-MAD relaxed 112 starts, which were made by docking it at random sites. It then tried 96 changes to the lowest. Another learned potential relaxed 144 more starts. DFT relaxed 4 of the proposed structures.", "known_errors": ["Against 9 binding energies of H, O and small molecules on Ru, Rh and Ir, derived from measurements, the mean absolute error was 0.33 eV (29% of the mean size) in rev-vdW-DF2, 0.49 (43%) in r²SCAN+rVV10, 0.33 (29%) in optB88-vdW and 0.29 (25%) in RPBE. In rev-vdW-DF2, all of them were too strong. RPBE's error is mostly that of NH₃ and two alkanes, which it binds too weakly or not at all. In rev-vdW-DF2, 7 differences between them of over 0.2 eV (0.61 on average) were 25% off, and 100% had the right sign. So rev-vdW-DF2 missed our pass mark (0.2 eV and 25%, with differences under 50% off and 85% right in sign). Trends between faces are barely tested. No measured case had a halogen, a precursor or a large ligand, or was on Mo or a compound.", "In all 26 whole reactions that were checked against tabulated enthalpies (of metal halides, carbonyls and RuO₄), all four methods put the way from the gaseous precursor to the film too far uphill, by a mean 1.6 to 1.9 eV a molecule (47% to 57% of the mean size). Their spread doesn't show this error, and how it's shared among the steps is unknown.", "A random 75 early fragments were searched again, about three times as hard and from another seed. In rev-vdW-DF2 that found a state over 0.1 eV lower (3% of a mean formation energy) in 6 of them, by at most 0.8 eV. The larger ones among them had had about 50 to 65 starts on PET-MAD, where later ones have 112."], "first_starts_that_became_something_else_on_PET-MAD": {"Rh(CH3C(CH2)CH3)F3* + 2 F*": 20, "Rh(CH3C(CH2)CH3)F4* + F*": 20, "Rh(CH3C(CH2)CH3)F2* + 3 F*": 13, "Rh(CH3C(CH2)CH3)* + 5 F*": 1}, "formation_energy_eV": {"reaction": "Rh(solid) + 4 CH4(g) + 5 HF(g) → Rh(CH3C(CH2)CH3)F5* + 6.5 H2(g)", "rev-vdW-DF2": 2.68, "r²SCAN+rVV10": 2.38, "optB88-vdW": 1.95, "RPBE": 4.75, "range": "2.80 eV, 95% of their mean size (0.73 eV without RPBE)", "signs": "agree"}, "in_rev-vdW-DF2": {"bonded": "F to 1 Al (×3)", "bonds_to_the_slab_Å": {"F16–Al(s)": [1.8], "F17–Al(s)": [1.83], "F18–Al(s)": [1.8]}, "own_bonds_Å": {"Rh1–C2": 2.11, "Rh1–C5": 2.29, "C2–C5": 1.41, "C5–C6": 1.5, "C5–C10": 1.5, "Rh1–F14": 1.91, "Rh1–F15": 1.91, "Rh1–F16": 2.11, "Rh1–F17": 2.23, "Rh1–F18": 2.29}, "bader_charge_e": -1.88, "bader_charges_e": {"Rh1": 1.34, "C2": -0.06, "C5": 0.01, "C6": 0.03, "C10": 0.03, "F14": -0.55, "F15": -0.57, "F16": -0.82, "F17": -0.83, "F18": -0.83}, "work_function_eV": {"clean": 5.02, "with_it": 4.93}, "largest_move_of_a_slab_atom_Å": 0.28, "poses_and_their_eV_above_it_on_the_structures_mesh": [["F to 1 Al (×3)", 0.0], ["F to 1 Al (×3)", 0.29]], "structure_Å": "Rh1 0.00 0.00 3.01; C2 1.88 0.24 3.93; H3 2.17 -0.77 4.22; H4 2.52 0.74 3.20; C5 1.06 1.00 4.78; C6 0.51 0.43 6.04; H7 1.16 0.77 6.87; H8 -0.50 0.81 6.23; H9 0.49 -0.67 6.02; C10 0.99 2.49 4.64; H11 1.41 2.85 3.69; H12 1.55 2.93 5.47; H13 -0.05 2.84 4.72; F14 -1.37 0.97 3.92; F15 -0.28 -1.61 4.00; F16 0.23 1.75 1.85; F17 1.46 -1.25 1.89; F18 -1.88 -0.37 1.76; Al(s) -0.16 1.92 0.10; Al(s) 2.25 -1.59 0.27; Al(s) -2.61 0.17 0.22"}, "doubts": ["Some of these results are doubtful; see the notes after them."], "notes_on_the_results": {"doubts": ["In DFT 2 of its 4 starts didn't stay whole, and the lowest of those became Rh(CH3C(CH2)CH3)F2* + 3 F*, so this minimum may be a high and short-lived one, whose energy is no guide to how strongly the face binds it."]}, "run_times": ["a search for a fragment's poses with the learned potential PET-MAD (130 atoms): 1,007 s on 16 vCPUs (Intel Xeon).", "relaxations with a learned potential, and not DFT (130 atoms): 36 s on one shared H100.", "rev-vdW-DF2 relaxation of a slab, 5 runs (112 to 130 atoms): 67 to 2,395 s each on 16 vCPUs (AMD EPYC, Intel Xeon).", "rev-vdW-DF2 single point on a slab, with a search for lower electronic states, 3 runs (112 to 130 atoms): 45 to 396 s each on 16 vCPUs (AMD EPYC).", "r²SCAN+rVV10 single point on a slab, with a search for lower electronic states, 2 runs (112 to 130 atoms): 139 to 192 s each on 16 vCPUs (AMD EPYC).", "optB88-vdW single point on a slab, with a search for lower electronic states, 2 runs (112 to 130 atoms): 38 to 62 s each on 16 vCPUs (AMD EPYC).", "RPBE single point on a slab, with a search for lower electronic states, 2 runs (112 to 130 atoms): 48 to 107 s each on 16 vCPUs (AMD EPYC, Intel Xeon).", "rev-vdW-DF2 force constants of an adsorbate by finite differences in the DFT code, 3 runs (130 atoms): 988 to 1,014 s each on 16 vCPUs (AMD EPYC)."]}